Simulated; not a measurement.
{"formula": "Sr3GeO5", "space_group": "P-43m", "property": "electric field gradients and quadrupole couplings", "method": {"name": "r²SCAN", "program": "dft", "known_error": "In our tests on 74 crystals, 83 quadrupole couplings of various elements lay typically 10% from the measured ones, and within 25% four times in five, though small ones can be far off."}, "notes": ["The gradients are for atoms at rest. Vzz is the tensor's principal value of largest size. A coupling is the size of eQVzz/h, for the isotope's tabulated quadrupole moment Q (Stone, IAEA, INDC(NDS)-0833, 2021). A site's number counts its element's sites in the structure's order.", "The remaining notes are on the crystal's structure and ground state.", "The gap in r²SCAN is typically 20 to 30% too narrow, by our tests."], "caution": "The crystal's structure or ground state is in some doubt; see the notes after the results.", "structure": {"cell": {"a": 5.303}, "sites": [["Sr", "3c", 0, 0.5, 0.5], ["Ge", "1a", 0, 0, 0], ["O", "1b", 0.5, 0.5, 0.5], ["O", "4e", 0.1909, 0.1909, 0.1909]], "relaxed_in": "r²SCAN", "starting_structure": "a calculated one from the Open Quantum Materials Database"}, "values": {"sites": {"Sr": {"Vzz_1e21_V_per_m2": -5.63, "asymmetry": 0.0, "isotope": "87Sr", "quadrupole_coupling_size_MHz": 41.5, "highest_NQR_line_MHz": 6.92}, "Ge": {"Vzz_1e21_V_per_m2": 0.0}, "O1": {"Vzz_1e21_V_per_m2": 0.0}, "O2": {"Vzz_1e21_V_per_m2": 6.9, "asymmetry": 0.0, "Vzz_axis": "along ⟨111⟩ (towards a neighbouring Ge)", "isotope": "17O", "quadrupole_coupling_size_MHz": 4.27, "highest_NQR_line_MHz": 1.28}}}, "ground_state": {"method": "r²SCAN", "program": "dft", "energy_above_hull_meV_per_atom": 74, "magnetic_order": "none"}, "notes_on_the_results": {"notes": ["By Löwdin's projections, O2's p orbital along the axis of Vzz holds 1.55 electrons, and the two across it 1.74 each on average. These counts move charge from anions to cations, so they compare only between sites with like neighbours, and to about 0.03 electron. In our tests an imbalance of under 0.2 electron followed the gradient poorly.", "The remaining notes are on the crystal's structure and ground state.", "Another structure of this formula, one from the Materials Project in space group P4/ncc, lies 68 meV per atom below the crystal."]}, "run_times": {"this_property": ["r²SCAN single point with electric field gradients (9 atoms, 256 k-points): 7 s on 4 vCPUs (AMD EPYC).", "r²SCAN single point (9 atoms, 256 k-points): 8 s on 4 vCPUs (AMD EPYC).", "Together these used 60 vCPU-seconds."]}}